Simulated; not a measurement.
{"formula": "Y5GeS5", "space_group": "C2/m", "property": "Bader charges", "method": {"name": "r²SCAN, with Bader's analysis of the density", "program": "our DFT code", "known_error": "In our tests on over 100 crystals, our DFT code's and VASP's mean charges of an element differed by 0.01 e in the median, and by about 0.3 e at most, in perchlorates, where our DFT code's match a calculation with all the electrons."}, "notes": ["Sites are numbered by element in the order of the structure's list, and are given only where an element's atoms differ by 0.05 e or more.", "A Bader charge is not an oxidation state: in a salt it's usually smaller, and in an alloy it also counts how the atoms share the space.", "Our own script averages the atoms' charges, and gives any maximum of the density on a bond between two like atoms of a non-metal or metalloid to those atoms.", "Electrons between the atoms, as in an electride, count as an atom's unless the density has a maximum there."], "structure": {"cell": {"a": 12.569, "b": 5.584, "c": 7.932, "beta": 108.38}, "sites": [["Y", "2a", 0, 0, 0], ["Y", "4i", 0.3351, 0, 0.6634], ["Y", "4i", 0.3395, 0, 0.1758], ["Ge", "2b", 0, 0.5, 0], ["S", "2d", 0, 0.5, 0.5], ["S", "4i", 0.1717, 0, 0.3328], ["S", "4i", 0.173, 0, 0.8421]], "relaxed_in": "r²SCAN", "starting_structure": "a calculated one from the Alexandria database"}, "values": {"mean_charges_e": {"Y": 1.88, "Ge": -2.09, "S": -1.46}, "charges_of_unlike_sites_e": {"Y1": 1.81, "Y2": 1.89, "Y3": 1.9, "S1": -1.41, "S2": -1.48, "S3": -1.47}, "mean_basin_volumes_Å3": {"Y": 15.1, "Ge": 32.8, "S": 31.0}}, "ground_state": {"method": "r²SCAN", "program": "our DFT code", "energy_above_hull_meV_per_atom": 0, "magnetic_order": "none"}, "run_times": {"this_property": ["Our DFT code, r²SCAN single point with Bader charges (11 atoms, 405 k-points): 12 s on 16 vCPUs (AMD EPYC)."]}}